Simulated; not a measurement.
{"formula": "BaTi4S8", "space_group": "R-3m", "property": "orbital make-up of the electronic states", "method": {"name": "r²SCAN, with Löwdin's projections of the states", "program": "our DFT code", "known_error": "In our tests on 61 crystals, our DFT code and VASP agreed within 0.05 eV on a centre and 1 point on a share nine times in ten, but another choice of orbitals often changes a share by 10 to 60% of itself, and typically moves a centre by 0.1 eV, or by 0.3 for an early metal's d and 0.7 for a metal's p."}, "notes": ["Our DFT code projects the states on free atoms' orbitals, made orthogonal by Löwdin's method, and our own script averages over energy, so counts and shares are approximate.", "A shell's centre is the mean energy of the middle 80% of its filled states, over all its element's atoms, and its marks are the means around their 10% and 90% points. Its count includes its share of the bonds, so a formally empty shell has one too.", "Energies are from the Fermi level, and states are counted down to −17 eV. A shell may have gaps between its marks, so its centre is a mean and needn't be a level. Weight in a distant band can pull a mark far out, and the centre too.", "Densities of states are of both spins, and are converged to about 5%, except beside narrow peaks and in dips. Those at the Fermi level are averaged over about 0.1 eV, so beside a steep edge they take in its tail.", "The rest of the states lies in shells that aren't named, such as most elements' outer s, or in no orbital, as between the atoms. Most metals' empty p shells aren't projected on, so their neighbours' counts and shares take in part of that weight.", "The empty d shell of Ba is projected on for the shares, and not for the counts.", "The d shell of Ba is wide enough to take in part of the neighbours' states, so its weight at the Fermi level can be too high.", "These states are calculated without spin–orbit coupling, which would split Ba 5p."], "caution": "The crystal's structure or ground state is in some doubt; see the notes after the results.", "values": {"filled_shells": {"Ba 5p": {"electrons_per_atom": 6.0, "centre_eV": -13.91, "lower_mark_eV": -14.7, "upper_mark_eV": -12.9}, "Ti 3d": {"electrons_per_atom": 2.7, "centre_eV": -3.57, "lower_mark_eV": null, "upper_mark_eV": -0.5}, "S 3p": {"electrons_per_atom": 4.7, "centre_eV": -3.74, "lower_mark_eV": -5.3, "upper_mark_eV": -2.1}}, "states_at_the_fermi_level_per_eV_per_atom": 0.46, "mean_states_per_eV_per_atom_in_ranges_from_the_fermi_level": {"−1.5 to 0 eV": 0.14, "−0.3 to 0 eV": 0.4, "0 to 0.3 eV": 0.72, "0 to 1.5 eV": 1.0}, "shares_at_the_fermi_level_percent": {"Ti 3d": 80, "S 3p": 14, "Ba 5d": 2, "the rest": 5}, "states_at_the_fermi_level_per_eV_per_atom_of_its_element": {"Ba 5d": 0.091, "Ti 3d": 1.2, "S 3p": 0.1}}, "structure": {"cell": {"a": 6.887, "c": 22.863}, "sites": [["Ba", "3a", 0, 0, 0], ["Ti", "3b", 0, 0, 0.5], ["Ti", "9d", 0.5, 0, 0.5], ["S", "6c", 0, 0, 0.2283], ["S", "18h", 0.1651, 0.8349, 0.5624]], "relaxed_in": "r²SCAN", "starting_structure": "a calculated one from the Alexandria database"}, "ground_state": {"method": "r²SCAN", "program": "our DFT code", "energy_above_hull_meV_per_atom": 0, "magnetic_order": "ferromagnetic", "kind_of_order_is_decided_in_this_method": false}, "notes_on_the_results": {"notes": ["Part of Ti 3d lies far down, among the s bands, which pull its lower mark down to −8.2 eV, so that isn't given as a value.", "Within 1.5 eV of the Fermi level the density of states, per eV and atom and averaged over about 0.1 eV, is highest (1.55) at +1.25 eV. Unaveraged, it is under 0.002, as in a gap or a very light band, from about −0.88 to −0.58 eV.", "The remaining notes are on the crystal's structure and ground state.", "The magnetic order is undecided, since the lowest states are too close to rank with confidence. DFT often gives a metal weak moments that the real one lacks, so this one's may not be real."]}, "run_times": {"this_property": ["Our DFT code, r²SCAN single point with density of states, 4 runs (13 atoms, 12×12×12 k-mesh for the density of states, spin-polarised): from 61 s (6×6×6 k-mesh) to 2.2 min (10×10×10 k-mesh) on 16 vCPUs (AMD EPYC), summing to 6.3 min.", "Of these, the runs added for the analysis of the shells (methods run: r²SCAN) used 47 vCPU-minutes.", "Of these, the runs added for the analysis of the Fermi level (methods run: r²SCAN) used 54 vCPU-minutes.", "A calculation may also rest on runs that weren't added for it."]}}